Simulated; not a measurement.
{"formula": "MoS2", "space_group": "P6_3/mmc", "property": "point defect", "of": {"defect": "interstitial F"}, "method": {"name": "HSE06 supercell at one k-point, with the atoms relaxed from where r²SCAN+rVV10 left them after a search in PBEsol, and corrected for its size, with r²SCAN+rVV10's changes of energy in a larger supercell of 114 atoms", "program": "VASP 6.6.1, with our DFT code for the band gap and the permittivities, and pydefect 0.10.1 for the correction", "known_error": "This sort of defect wasn't checked systematically, but donors' levels deeper than 0.1 eV were 0.3 eV from measured ones on average, and anion vacancies' 0.5 eV; those tests had no larger supercell and no relaxation in the hybrid. This method failed a later check on impurities of many sorts, though it would have passed without the cases in Ge. It missed 11 of 52 measured levels, and we allowed at most a fifth. With each missed one put at a band edge, it was off by 17% of the gap on average, and a guess of mid-gap by 24%. That leaves out 54 more, which it hadn't settled or hadn't been run for. Of the 33 in hosts other than Ge it missed 2, and was off by 9%, against that guess's 24%."}, "notes": ["Charges from +1 to −1 were calculated, in a supercell of 54 atoms whose images lie 9.5 Å apart. There, at one mean-value k-point, away from Γ, VASP relaxed eleven defect structures with PBEsol, and then, with r²SCAN+rVV10, the best at each charge that the defect held. A relaxation stops, often at its first step in the second functional, once it is predicted to gain under 4 meV more in the first or 8 meV in the second, and that gain is counted. One that runs out of steps may have up to 50 meV left. The size correction (after Kumagai and Oba) uses a static permittivity of 5.8 to 14.8 by axis.", "Only its likeliest places were calculated, so a lower one may have been missed. Only the nearest neighbours are listed, so longer bonds may be left out."], "caution": "The crystal's structure or ground state is in some doubt; see the notes after the results.", "values": {"host_band_gap_eV": 1.44, "stable_charges": [1, -1], "transition_levels": [{"charges": "+1/-1", "above_valence_band_eV": 0.28, "below_conduction_band_eV": 1.17}]}, "structure": {"cell": {"a": 3.173, "c": 12.435}, "sites": [["Mo", "2c", "1/3", "2/3", 0.25], ["S", "4f", "1/3", "2/3", 0.6249]], "relaxed_in": "r²SCAN+rVV10", "starting_structure": "a measured one from the Crystallography Open Database"}, "ground_state": {"method": "r²SCAN+rVV10", "program": "our DFT code", "energy_above_hull_meV_per_atom": 0, "magnetic_order": "none"}, "notes_on_the_results": {"notes": ["VASP then relaxed the perfect cell and three of the defect's structures in HSE06, on the same lattice but without dispersion forces. The perfect cell's atoms moved by up to 0.02 Å, which gained 0.18 eV, and the defect's structures were given the same moves beforehand. The valence-band top is the perfect cell's highest level, moved by r²SCAN's step from its k-point to the true top. The gap of 1.44 eV is HSE06's by our DFT code on r²SCAN's structure, less the 0.03 eV by which relaxing narrowed it at the cell's k-point.", "With r²SCAN+rVV10, VASP also relaxed the states that are stable or nearly so in a larger supercell, of 114 atoms whose images lie 13.8 Å apart, and corrected them likewise. That changed their energies by −0.04 eV at +1, −0.01 eV at 0 and +0.07 eV at −1. HSE06 wasn't run in that cell, and its energies at those charges are given the same changes.", "As the Fermi level rises through the gap, the defect's charge goes from +1 to −1. (+1/−1) lies 0.28 eV above the valence-band top and 1.17 eV below the conduction-band bottom. It takes more than one electron at once (negative U), and there the charge 0 lies 0.19 eV higher by a hydrogen-like estimate.", "Counting from the valence-band top, the study from r²SCAN+rVV10's energies, in HSE06's gap of 1.47 eV on r²SCAN's structure, has (+1/−1) at 0.17 eV.", "At a charge of −1, it has 6 S at 2.47 to 2.50 Å. At a charge of +1, it has 1 S at 1.56 Å.", "The defect's own relaxation in HSE06 gained 0.07 eV at +1, 0.02 eV at 0 and 0.00 eV at −1.", "The functionals r²SCAN+rVV10 and HSE06 agree that this defect can turn positive (a donor level) or negative (an acceptor level), and that it is stable at a charge of +1 and −1. A level counts here however deep it is, and needn't dope the crystal. Further charges may be stable in r²SCAN+rVV10. The one level that can be compared is (+1/−1): r²SCAN+rVV10 and HSE06 put it 12% and 19% of the way up their gaps, and differ by 7% of the gap. These results aren't independent: the hybrid starts from r²SCAN+rVV10's structures and spins and tries no other charge, and r²SCAN+rVV10 takes HSE06's band edges. The defect wasn't calculated in DD-RSH-CAM.", "Across a series of dopants between the atoms in this crystal, r²SCAN+rVV10 and HSE06 mostly agree on the trend of the levels that both give as values. Among 18 dopants, 64 pairs of those levels have the same charges and lie at least 5% of the gap apart in some functional, and both put 55 of these pairs in the same order. That leaves out any level that one of them doesn't settle, on which they may agree less. On whether a dopant can turn positive, negative, both or neither anywhere in the gap, they agree for 22 of the 23 whose stable charges both give. DD-RSH-CAM has too few of those levels to be compared.", "The remaining notes are on the crystal's structure and ground state.", "At its size, the gap in r²SCAN+rVV10 is typically 20 to 40% too narrow, by our tests, and can be under half the real one."]}, "run_times": {"this_property": ["Our DFT code, r²SCAN single point, 2 runs (6 atoms): 4 s (98 k-points) and 9 s (432 k-points) on 4 vCPUs (Intel Xeon).", "Our DFT code, r²SCAN single point with band energies, 4 runs (6 atoms): from 7 s (98 k-points, bands at 8 k-points) to 11 s (98 k-points, bands at 79 k-points) on 4 vCPUs (Intel Xeon), summing to 34 s.", "Our DFT code, HSE06 single point with band energies (6 atoms, 243 k-points, bands at 4 k-points): 47 s on 16 vCPUs (Intel Xeon).", "Our DFT code, r²SCAN DFPT Γ-point phonons, permittivity and Born charges with their ground state (6 atoms, 243 k-points, further k-points of its own for the field's response): 12 s on 16 vCPUs (Intel Xeon).", "pydefect, finite-size charge corrections, 15 runs: 1 to 3 s each on 4 vCPUs (AMD EPYC), summing to 36 s.", "Its runs, timed or not, include those on the perfect crystal, and the semilocal search for the defect's structures."]}}